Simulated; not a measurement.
{"formula": "Sr2Zn3Al4Ge", "space_group": "P-4m2", "property": "Bader charges", "method": {"name": "r²SCAN, with Bader's analysis of the density", "program": "our DFT code", "known_error": "In our tests on over 100 crystals, our DFT code's and VASP's mean charges of an element differed by 0.01 e in the median, and by about 0.3 e at most, in perchlorates, where our DFT code's match a calculation with all the electrons."}, "notes": ["Sites are numbered by element in the order of the structure's list, and are given only where an element's atoms differ by 0.05 e or more.", "A Bader charge is not an oxidation state: in a salt it's usually smaller, and in an alloy it also counts how the atoms share the space.", "Our own script averages the atoms' charges, and gives any maximum of the density on a bond between two like atoms of a non-metal or metalloid to those atoms.", "Electrons between the atoms, as in an electride, count as an atom's unless the density has a maximum there."], "values": {"mean_charges_e": {"Sr": 1.34, "Zn": -1.23, "Al": 0.67, "Ge": -1.66}, "charges_of_unlike_sites_e": {"Zn1": -0.82, "Zn2": -1.44, "Al1": 0.55, "Al2": 0.53, "Al3": 0.8}, "mean_basin_volumes_Å3": {"Sr": 19.1, "Zn": 25.0, "Al": 16.2, "Ge": 29.2}}, "structure": {"cell": {"a": 4.344, "c": 10.982}, "sites": [["Sr", "2g", 0, 0.5, 0.2469], ["Zn", "1a", 0, 0, 0], ["Zn", "2g", 0, 0.5, 0.6352], ["Al", "1c", 0.5, 0.5, 0.5], ["Al", "1d", 0, 0, 0.5], ["Al", "2g", 0, 0.5, 0.8679], ["Ge", "1b", 0.5, 0.5, 0]], "relaxed_in": "r²SCAN", "starting_structure": "a calculated one from the Alexandria database"}, "ground_state": {"method": "r²SCAN", "program": "our DFT code", "energy_above_hull_meV_per_atom": 52, "magnetic_order": "none"}, "run_times": {"this_property": ["Our DFT code, r²SCAN single point with Bader charges (10 atoms, 432 k-points): 41 s on 4 vCPUs (AMD EPYC)."]}}